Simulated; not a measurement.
{"what": "The least recoil energy that knocks GeH₂ off a surface, as in sputtering and in the ion step of plasma atomic layer etching", "surface": "Si₀.₅Ge₀.₅(100)-(2×1), with one H on each dimer atom, then modified (added HCl: 3 in the cell, or 2.4 per nm²)", "kick": "It's given to the group GeH₂, led by its Ge, along the outward normal.", "series": "Other records change the material, its ending, the modifier, its coverage, the kicked atoms or the angle.", "method": "Born–Oppenheimer molecular dynamics in plane-wave PAW DFT, with r²SCAN in VASP, a cutoff of 400 eV and no dipole correction. It has a shifted 2×2 mesh, Gaussian smearing of 0.08 eV, whose free energy it follows, and the PAW files Cl, Ge, H and Si.", "search": "The kicked atoms are given one common velocity, and the rest start still, at 0 K. Velocity Verlet moves them on VASP's forces, with no thermostat and a time step that keeps each move under about 0.1 Å. As bonds stretch, the electrons are solved again from spin-polarised starts, and a lower state is taken. A trial near the threshold then goes back to about where that state became the lower. The energy that it still gains is added to the outward motion of the kicked atoms and their ligands. A trial ends once the leading atom has turned back, or has come clear, with whatever it carries, by 2.5 Å more than the covalent radii's sum and at least 4 Å, or by 0.8 Å less once it's over the whole slab and pulled by under 0.2 eV/Å. One that does neither in 1.6 ps or 700 steps, or that nears the slab's next image, counts as not leaving. One that is clear counts as leaving if it has energy to spare. That is its kinetic energy along the normal, less the binding that remains and the numerical drift of the total energy, of which a hot molecule, or one with atoms that weren't kicked, is charged only its rise's share. The binding comes from the slab and the fragment calculated apart, each neutral and as it stands. Kicks are tried until one that takes it off and one that doesn't lie within 6%. That assumes that a stronger kick never does less, which can fail where the atom runs into others or can take them with it. Where that seemed likely, a weaker kick was tried too.", "limits": "This is one site and one direction, and counts only the first flight. What leaves is taken to be neutral, and the electrons stay in their lowest state that was found. Their total spin is free to change, which a real flight may be too quick for, and would then cost more. There are no vibrations, which would spread the threshold, and no spin–orbit coupling, which would lower it for a heavy open-shell atom. It isn't the ion energy at which sputtering begins, since an ion passes on only part of its energy, and that has to be turned outwards.", "check_against_measurements": "Three thresholds in r²SCAN were checked against electron-beam damage. A threshold's largest part is the energy to free an atom, which was checked by 24 elements' cohesive energies, without zero-point or spin–orbit terms. In r²SCAN those are a mean of 0.36 eV (6%) off, and the differences between elements 0.51 eV (25%), of which 94% have the right sign. The three thresholds meet the marks that were set beforehand, and those differences miss theirs, of 20%. Neither check has a surface of this sort, so it's unchecked.", "slab": "Cl₃Ge₂₈H₂₇Si₂₈, over 122 Å². The slab was cut from the bulk crystal, with 7 atomic layers and an H-capped back. The lowest 2 layers and their H are held. Of the surface before its modification: The alloy is one random arrangement, with each layer half Ge and every dimer Si–Ge, whereas Ge gathers at a real face. The modified layer is the lowest, in r²SCAN+rVV10 in our DFT code, of those that learned potentials proposed after 4,885 trial structures. A plasma leaves a layer that is less ordered, and often thicker. Its lattice is r²SCAN+rVV10's, from our DFT code. Its free atoms were relaxed in r²SCAN in VASP, to a largest force of 0.04 eV/Å.", "threshold_in_r²SCAN": {"eV": 5.04, "between_eV": [4.904, 5.174], "found": "as the middle of those two kicks, to within 2.7%", "the_Ge_leaves_just_above_it_as": "GeH₂", "ratio_to_the_frozen_removal_energy": 1.19}, "the_kicked_atoms": {"about": "In r²SCAN, before the kick. Bonds are judged by distance, up to 1.25 times the covalent radii's sum, but none is counted between a compound's cations, and only one for an H on a non-metal. Bader's charges scatter by about 0.1 e between like atoms, and divide a bond between the host's own atoms unreliably.", "kicked_mass_Da": 74.6, "depth_of_the_Ge_under_the_highest_atom_Å": 3.11, "bonds_to_the_rest_Å": {"Ge–Ge": [2.41, 2.41]}, "bonds_within_the_group_Å": {"Ge–H": [1.54, 1.54]}, "Bader_charges_e": {"the_kicked_Ge": 0.57, "the_whole_group": 0.02, "mean_of_the_atoms_that_hold_it": {"Ge": -0.01}}, "the_slab's_gap_on_these_k_points_eV": 1.84}, "frozen_removal_energy": {"about": "The energy to take the kicked atoms far away with every atom frozen, theirs and the slab's, as single points on the r²SCAN structure. The slab and the free atoms are each neutral, and each the lowest that a few starting spins led to. The other methods start from r²SCAN's electronic states, and only rVV10 has long-range dispersion. Nothing relaxes, so it's more than a desorption energy.", "eV": {"r²SCAN": 4.25, "r²SCAN+rVV10": 4.46, "PBEsol": 4.23, "RPBE": 3.35, "HSE06": 4.22}, "the_methods": "agree that it costs energy", "spread_eV": 1.11, "spread_%_of_r²SCAN's": 26.1, "moments_in_r²SCAN_μB": {"free GeH₂": 0, "the slab that is left": 0.0}}, "trials_in_r²SCAN": [{"kick_eV": 4.904, "outcome": "the Ge turned back", "after_fs": 364, "steps_calculated": 239, "highest_rise_of_the_group's_centre_Å": 2.33, "drift_of_the_total_energy_%_of_the_kick": -0.2}, {"kick_eV": 5.174, "outcome": "GeH₂ leaves", "after_fs": 366, "steps_calculated": 189, "highest_rise_of_the_group's_centre_Å": 4.57, "kinetic_energy_along_the_normal_eV": 0.31, "binding_that_remains_eV": 0.03, "spare_eV": 0.3, "gained_by_changes_of_spin_state_eV": 0.01, "drift_of_the_total_energy_%_of_the_kick": -0.4}, {"kick_eV": 6.251, "outcome": "GeH₂ leaves", "after_fs": 191, "steps_calculated": 105, "highest_rise_of_the_group's_centre_Å": 4.45, "kinetic_energy_along_the_normal_eV": 1.49, "binding_that_remains_eV": 0.02, "spare_eV": 1.46, "gained_by_changes_of_spin_state_eV": 0.01, "drift_of_the_total_energy_%_of_the_kick": 0.3}], "the_slowest_flight_that_left": {"about": "In r²SCAN, after the kick of 5.174 eV. The rise, the kinetic energy and the pull are along the normal, for the centre of mass of the kicked atoms with any ligands that hung on them, less any that have broken away. Their moment is that within the PAW spheres, which hold only part of it.", "columns": ["fs", "rise_Å", "kinetic_energy_eV", "the_cell's_potential_energy_eV", "pull_back_eV_per_Å", "moment_μB"], "rows": [[16.19, 0.57, 4.19, 0.94, 2.87, 0.0], [31.59, 1.03, 2.75, 2.2, 3.23, 0.0], [53.59, 1.52, 1.25, 3.39, 2.78, 0.0], [91.53, 2.01, 0.37, 3.7, 0.97, 0.0], [146.98, 2.51, 0.38, 3.92, -0.24, 0.0], [196.54, 3.01, 0.36, 3.62, 0.14, 0.0], [248.9, 3.5, 0.33, 3.53, 0.03, 0.0], [304.2, 4.01, 0.33, 4.08, 0.03, 0.0], [359.31, 4.51, 0.31, 3.92, 0.02, 0.0]], "hardest_pull_eV_per_Å": 3.23, "at_a_rise_of_Å": 0.91, "as_GeH₂_comes_clear": {"angle_from_the_normal_deg": 9, "kinetic_energy_of_its_sideways_motion_eV": 0.01, "kinetic_energy_of_its_rotation_and_vibration_eV": 0.07, "kinetic_energy_of_the_slab_eV": 0.79, "largest_move_of_an_atom_of_the_slab_Å": 1.74}}, "tests_of_the_method": {"The frozen removal energy in r²SCAN on a Γ-centred 3×3 mesh": {"eV": 4.25, "difference_eV": 0.0, "difference_%": -0.1}}, "structure": {"about": "In Å, with atoms counted from 0.", "cell": [[11.067, 0.0, 0.0], [0.0, 11.067, 0.0], [0.0, 0.0, 26.4]], "symbols": ["Si", "Si", "Ge", "Si", "Ge", "Si", "Ge", "Ge", "Ge", "Si", "Ge", "Si", "Si", "Si", "Ge", "Ge", "H", "H", "H", "H", "H", "H", "H", "H", "H", "H", "H", "H", "H", "H", "H", "H", "Si", "Ge", "Ge", "Si", "Ge", "Si", "Si", "Ge", "Si", "Ge", "Si", "Ge", "Si", "Ge", "Ge", "Si", "Si", "Si", "Ge", "Si", "Ge", "Ge", "Si", "Si", "Ge", "Si", "Si", "Ge", "Si", "Ge", "Si", "Ge", "H", "H", "H", "H", "H", "Cl", "H", "Ge", "Si", "Ge", "Ge", "Ge", "Si", "Ge", "Si", "H", "H", "Cl", "H", "Cl", "H", "H"], "positions": [[8.3, 5.533, 2.959], [0.0, 8.3, 2.959], [8.3, 0.0, 2.959], [0.0, 2.767, 2.959], [2.767, 5.533, 2.959], [5.533, 8.3, 2.959], [2.767, 0.0, 2.959], [5.533, 2.767, 2.959], [9.683, 4.15, 4.343], [1.383, 6.917, 4.343], [9.683, 9.683, 4.343], [1.383, 1.383, 4.343], [4.15, 4.15, 4.343], [6.917, 6.917, 4.343], [4.15, 9.683, 4.343], [6.917, 1.383, 4.343], [7.483, 4.721, 2.046], [9.133, 6.326, 2.044], [0.831, 9.102, 2.049], [10.237, 7.505, 2.044], [7.467, 10.225, 2.018], [9.121, 0.841, 2.006], [10.257, 1.954, 2.036], [0.807, 3.582, 2.037], [3.584, 6.371, 2.0], [1.93, 4.685, 2.029], [6.342, 9.119, 2.042], [4.724, 7.488, 2.036], [1.928, 10.234, 2.017], [3.598, 0.842, 2.015], [6.372, 3.599, 2.017], [4.704, 1.916, 2.021], [0.038, 5.515, 5.699], [2.72, 8.327, 5.742], [11.09, 0.007, 5.761], [2.747, 2.8, 5.67], [5.575, 5.503, 5.724], [8.257, 8.284, 5.69], [5.543, 11.065, 5.718], [8.289, 2.771, 5.793], [1.376, 4.122, 7.072], [4.192, 6.956, 7.09], [1.391, 9.708, 7.18], [4.148, 1.411, 7.05], [6.928, 4.163, 7.194], [9.631, 6.863, 7.03], [6.903, 9.671, 7.133], [9.689, 1.374, 7.112], [5.505, 8.312, 8.552], [2.798, 11.129, 8.464], [5.528, 2.77, 8.566], [8.286, 5.546, 8.525], [11.005, 8.247, 8.454], [8.367, 11.058, 8.547], [6.9, 6.928, 9.86], [4.044, 9.681, 9.828], [7.008, 1.43, 9.97], [9.75, 9.65, 9.906], [1.354, 1.362, 9.82], [8.327, 8.273, 11.24], [2.656, 2.583, 13.334], [2.227, 8.838, 11.127], [0.494, 10.595, 11.07], [2.191, 3.241, 11.113], [2.632, 8.524, 12.582], [6.191, 0.577, 10.952], [6.197, 4.992, 12.306], [7.89, 3.458, 12.467], [9.19, 7.33, 12.107], [3.667, 0.799, 13.34], [4.87, 10.454, 10.784], [2.771, 5.563, 8.438], [0.003, 2.708, 8.407], [4.118, 4.213, 9.945], [9.778, 4.152, 9.828], [1.36, 6.904, 9.924], [5.449, 5.712, 11.246], [8.559, 2.696, 11.312], [11.567, 5.035, 11.13], [9.565, 1.696, 11.921], [0.162, 10.955, 12.475], [0.94, 2.33, 14.418], [4.538, 6.687, 11.907], [3.81, 3.96, 14.312], [11.164, 5.319, 12.536], [7.474, 9.132, 12.194]], "held_atoms": [0, 1, 2, 3, 4, 5, 6, 7, 8, 9, 10, 11, 12, 13, 14, 15, 16, 17, 18, 19, 20, 21, 22, 23, 24, 25, 26, 27, 28, 29, 30, 31], "kicked_atoms": [77, 67, 79], "direction_of_the_kick": [0, 0, 1], "moves_of_over_0.2_Å_by_the_end_of_the_trial_at_5.174_eV": {"Si 47": [0.12, -0.04, -0.17], "Si 51": [0.08, 0.01, -0.22], "Ge 53": [0.04, 0.12, -0.16], "Si 54": [0.13, -0.14, -0.07], "Ge 56": [0.66, 0.74, -0.44], "H 65": [1.02, 1.41, 0.05], "H 66": [0.45, -0.5, -0.37], "H 67": [0.54, -1.73, 4.61], "Si 72": [0.11, -0.12, -0.12], "Ge 74": [-0.37, -0.44, -0.38], "Ge 75": [-0.18, -0.14, 0.02], "Si 76": [0.28, -0.31, -0.06], "Ge 77": [-0.41, 0.05, 4.57], "Si 78": [-0.29, -0.23, -0.07], "H 79": [-2.71, 1.53, 4.78], "Cl 81": [0.25, -0.05, 0.46], "H 82": [0.55, -0.37, 0.26], "H 84": [-0.24, -0.18, -0.06]}}, "run_times": ["r²SCAN relaxation in VASP (86 atoms): 585 s on 32 vCPUs (AMD EPYC).", "single point in VASP (r²SCAN), 6 runs (83 to 86 atoms): 98 to 679 s each on 32 vCPUs (AMD EPYC, Intel Xeon).", "single points of a free atom or molecule in VASP, in several spin states (r²SCAN), 3 runs (3 atoms): 45 to 160 s each on 16 vCPUs (Intel Xeon).", "a leg of a r²SCAN trajectory in VASP, 7 runs (86 atoms): 2,485 to 4,573 s each on 32 vCPUs (AMD EPYC, Intel Xeon).", "single points in VASP (r²SCAN, r²SCAN+rVV10, PBEsol, RPBE), 2 runs (83 to 86 atoms): 377 to 536 s each on 32 vCPUs (AMD EPYC).", "single points of a free atom or molecule in VASP, in several spin states (r²SCAN, r²SCAN+rVV10, PBEsol, RPBE) (3 atoms): 104 s on 16 vCPUs (Intel Xeon).", "r²SCAN single point in VASP, with Bader's charges by critic2 (86 atoms): 122 s on 32 vCPUs (AMD EPYC).", "single points in VASP (r²SCAN, HSE06), 2 runs (83 to 86 atoms): 815 to 1,664 s each on 32 vCPUs (AMD EPYC).", "single points of a free atom or molecule in VASP, in several spin states (r²SCAN, HSE06) (3 atoms): 101 s on 16 vCPUs (AMD EPYC)."]}